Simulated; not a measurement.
{"formula": "RbNa2I3", "space_group": "Immm", "property": "spin–orbit splittings at the band edges", "method": {"name": "r²SCAN with spin–orbit coupling", "program": "dft", "known_error": "In our tests on 11 semiconductors with no atom heavier than tellurium, r²SCAN's split-off energies were typically 5% under the measured ones (in Carrier and Wei, arXiv:cond-mat/0403409), while its gaps are usually too narrow, and its spin splittings have had only one test against measurement (Sakano et al., arXiv:1205.3005)."}, "notes": ["The bands, and so the gap, were made self-consistent with spin–orbit coupling, with no atom moved.", "The crystal has an inversion, which with time reversal keeps every level twofold, so no band's spins are split.", "The remaining notes are on the crystal's structure and ground state.", "The gap of a halide in r²SCAN+rVV10 is typically 25 to 35% too narrow, by our tests.", "With spin–orbit coupling a gap in r²SCAN+rVV10 is usually too narrow, so it needn't be nearer the real one than the gap without."], "structure": {"cell": {"a": 4.638, "b": 6.285, "c": 16.276}, "sites": [["Rb", "2a", 0, 0, 0], ["Na", "4i", 0, 0, 0.3116], ["I", "2c", 0.5, 0.5, 0], ["I", "4j", 0.5, 0, 0.1844]], "relaxed_in": "r²SCAN+rVV10", "starting_structure": "a calculated one, made by putting other elements into a structure from the Materials Project or the Crystallography Open Database and relaxing it with the learned potential PET-OMat"}, "values": {"r²SCAN_gap_without_the_coupling_eV": 4.08, "r²SCAN_gap_with_the_coupling_eV": 3.91, "valence_top_at": "Γ", "conduction_bottom_at": "Γ", "valence_spin_splitting_meV": 0, "valence_spin_splitting_coefficient_α_eV_Å": 0, "conduction_spin_splitting_meV": 0, "conduction_spin_splitting_coefficient_α_eV_Å": 0}, "ground_state": {"method": "r²SCAN+rVV10", "program": "dft", "energy_above_hull_meV_per_atom": 43, "magnetic_order": "none"}, "notes_on_the_results": {"notes": ["Without the coupling, neither edge is a threefold level that lies clear of the other bands, so no split-off energy is given."]}, "run_times": {"this_property": ["r²SCAN single point, 2 runs (6 atoms): 7 s (48 k-points) and 17 s (200 k-points) on 4 vCPUs (Intel Xeon).", "r²SCAN single point with band energies, 2 runs (6 atoms, 48 k-points): 10 s (bands at 4 k-points) and 17 s (bands at 62 k-points) on 4 vCPUs (Intel Xeon).", "r²SCAN+SOC single point with band energies (6 atoms, 48 k-points, with a search for the band edges over many further k-points): 17 s on 16 vCPUs (Intel Xeon).", "Together these used 7.9 vCPU-minutes."]}}